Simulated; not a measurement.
{"formula": "RbTmO2", "space_group": "R-3m", "property": "core-level binding energy in X-ray photoemission", "of": {"line": "O 1s"}, "method": {"name": "HSE06 without the valence electrons' spin–orbit coupling, with a core electron taken out of one atom in a supercell of 64 atoms, and the valence electrons relaxed (ΔSCF)", "program": "our DFT code", "known_error": "In our tests without moments, this calculation in HSE06 missed 25 measured lines of B to Ti by 0.45 eV on average, mostly on the low side."}, "notes": ["The hole leaves the supercell charged. Our DFT code adds 0.59 eV for its periodic images, with the electrons' permittivity of 3.2 to 3.5 that it gives in r²SCAN.", "Counted from the valence band's top, an energy tells as much of that top as of the atom's charge, and a spectrum that is counted from the Fermi level would lie higher.", "The 4f electrons of Tm are held in the core, so the line is counted from a valence band's top that leaves out their levels, though those may be the real crystal's highest filled ones.", "The energies are the calculation's own, with no measured line to set their scale. In the supercell, our DFT code's search for a lower state of the electrons was off. Satellites, vibrations and surfaces are left out.", "The remaining notes are on the crystal's structure and ground state.", "Tm is calculated as trivalent, with its 4f electrons held in the core, so their moment and levels are left out. Its PAW file is pslibrary's, regenerated with an added f projector that was set by agreement with VASP.", "Tm's empty 4f level may really lie below the conduction band, and narrow the gap.", "The gap in r²SCAN is usually too narrow, unless a real 4f level lies inside it."], "structure": {"cell": {"a": 3.413, "c": 19.455}, "sites": [["Rb", "3a", 0, 0, 0], ["Tm", "3b", 0, 0, 0.5], ["O", "6c", 0, 0, 0.2244]], "relaxed_in": "r²SCAN", "starting_structure": "a measured one from the Crystallography Open Database"}, "values": {"binding_energy_from_the_valence_band_top_eV": 525.98, "counted_from": "the valence band's top"}, "ground_state": {"method": "r²SCAN", "program": "our DFT code", "energy_above_hull_meV_per_atom": 0, "magnetic_order_without_4f_moments": "none"}, "notes_on_the_results": {"notes": ["The same calculation in plain r²SCAN gives 527.43 eV. Part of that difference is the core's own, and alike in all of the element's crystals."]}, "run_times": {"this_property": ["Our DFT code, HSE06 single point (4 atoms, 64 k-points): 12 s on 16 vCPUs (Intel Xeon).", "Our DFT code, r²SCAN DFPT permittivity and Born charges with their ground state (4 atoms, 196 k-points, 256-point k-mesh for the field's response in a reduced basis, 672-point k-mesh for the sum of the electric susceptibility): 99 s on 4 vCPUs (Intel Xeon).", "pydefect, image-charge correction: 3 s on 4 vCPUs (AMD EPYC).", "Our DFT code, HSE06 ΔSCF core-level binding energy from a ground state and a spin-polarised core-hole run (64 atoms, 4 k-points): 15 min on 16 vCPUs (Intel Xeon).", "Our DFT code, r²SCAN single point (4 atoms, 64 k-points): 5 s on 4 vCPUs (Intel Xeon).", "Our DFT code, r²SCAN ΔSCF core-level binding energy from a ground state and a spin-polarised core-hole run (64 atoms, 4 k-points): 40 s on 16 vCPUs (Intel Xeon).", "Together these used 4.4 vCPU-hours."]}}